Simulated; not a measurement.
{"formula": "KCaTiCl6", "space_group": "C2/c", "property": "magnetic ordering temperature, exchange couplings and magnons", "method": {"name": "r²SCAN+U+rVV10 (U = 1.4 eV on Ti) fit to collinear orders' energies, with a classical Monte Carlo", "program": "The DFT code and UppASD 6.0.2", "known_error": "On oxides and fluorides with a U it was mostly too low, and came within a quarter of the measured ordering temperature for 7 of 9 in our first test but only 1 of 11 in a second, where it gave 0.1 to 2 times the measured one, and it was far too high for a ferromagnetic iodide."}, "notes": ["These values belong to the calculated collinear order, which may well not be the real one, and another order would have others.", "The couplings are from the energies of collinear orders, with the relaxed crystal held. 13 runs were made, in cells of up to 36 atoms. The k-meshes have 8 to 16 points.", "The model leaves out anisotropy, which can hold a collinear order against a small gain.", "The Curie–Weiss temperature is much rougher than an ordering temperature, and can have the wrong sign where couplings compete.", "A coupling's neighbours are the number of such pairs that an atom of its first site has, on average.", "With the same couplings, quantum spins S would have mean-field and Curie–Weiss temperatures (S + 1)/S times as large as these classical ones.", "With a U the couplings and magnons may still be too strong. Classical spins order too low, which can hide that in the temperature.", "The remaining notes are on the crystal's structure and ground state.", "The crystal's structure is within 0.1 Å of space group P-31c.", "In our tests on five chlorides and bromides, the gap in r²SCAN with a U was up to 1.5 eV too narrow.", "r²SCAN+U+rVV10 can choose the wrong magnetic order, or give one to a crystal that really has none.", "A U can give moments to a compound with one d electron that really has none, as it does the metal SrVO₃, and VO₂, whose ions really pair.", "With a U, an order of the d orbitals can distort a crystal far more than it really does."], "caution": "The crystal's structure or ground state is in some doubt; see the notes after the results.", "structure": {"cell": {"a": 6.793, "b": 11.656, "c": 12.925, "beta": 90.34}, "sites": [["K", "4a", 0, 0, 0], ["Ca", "4e", 0, 0.3326, 0.25], ["Ti", "4e", 0, 0.6679, 0.25], ["Cl", "8f", 0.1324, 0.4844, 0.8608], ["Cl", "8f", 0.1623, 0.193, 0.8614], ["Cl", "8f", 0.2064, 0.1754, 0.3604]], "relaxed_in": "r²SCAN+U+rVV10 (U = 1.4 eV on Ti)", "starting_structure": "a calculated one from the Alexandria database"}, "values": {"curie_temperature_K": null, "mean_field_temperature_K": null, "curie_weiss_temperature_K": 0.54, "model_keeps_the_order": false, "magnon_bandwidth_meV": null, "mean_spins_with_what_they_induce_μB": {"Ti": 1.0}, "chief_couplings": [{"pair": "Ti–Ti", "distance_Å": 6.75, "neighbours": 4, "J_meV": 0.04}, {"pair": "Ti–Ti", "distance_Å": 6.79, "neighbours": 2, "J_meV": -0.04}, {"pair": "Ti–Ti", "distance_Å": 7.53, "neighbours": 2, "J_meV": 0.0}, {"pair": "Ti–Ti", "distance_Å": 7.56, "neighbours": 4, "J_meV": 0.01}]}, "ground_state": {"method": "r²SCAN+U+rVV10", "program": "dft", "energy_above_hull_meV_per_atom": 14, "magnetic_order": "ferromagnetic", "kind_of_order_is_decided_in_this_method": false}, "notes_on_the_results": {"notes": ["They are fitted to E = −Σ J e·e over pairs of unit vectors, so a positive J favours parallel spins. There are 5 couplings, out to 7.6 Å, which take in those of longer bonds. The fit misses the energies by 0.00 meV per spin, where those energies span 0.21 meV per spin.", "All of one atom's couplings add up to: Ti +0.14 meV.", "Cooled in UppASD, the model ends in a spiral with a period of about 21 Å, 0.01 meV per spin below this order. That gain is 17.2% of the cooled state's energy. In that state the Ti–Ti pairs at 6.75 Å that are parallel in this order have a mean cosine of +0.57, and the Ti–Ti pairs at 6.79 Å that are parallel in this order have a mean cosine of −0.35.", "In a classical Monte Carlo (UppASD) the cooled state orders at 0.36 K, against 0.65 K in mean field. Since that state isn't the collinear order that was calculated, neither of its temperatures is given as a value.", "The remaining notes are on the crystal's structure and ground state.", "The crystal's relaxation began in space group P-31c with 18 atoms in the primitive cell, and didn't keep that symmetry.", "The magnetic order is undecided, since the lowest states are too close to rank with confidence."]}, "run_times": {"this_property": ["r²SCAN+U+rVV10 single point, 2 runs (18 atoms, 16 k-points, spin-polarised): 28 to 44 s each on 4 vCPUs (Intel Xeon).", "r²SCAN+U+rVV10 single point, 11 runs (36 atoms, spin-polarised): from 20 s (8 k-points) to 35 s (12 k-points) on 16 vCPUs (Intel Xeon), summing to 4.9 min.", "UppASD, classical Heisenberg Monte Carlo temperature scan with the model's ground state (2 spins and 12 couplings per cell, supercells of some thousands of spins): 74 s on 16 vCPUs (AMD EPYC).", "Together these used 1.7 vCPU-hours."]}}